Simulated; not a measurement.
{"formula": "K2GeSe2S", "space_group": "C2/m", "property": "refractive index and optical absorption", "method": {"name": "r²SCAN+rVV10 by independent particles, moved to HSE06's gap, without excitons, local fields, phonons or spin–orbit coupling", "program": "dft", "known_error": "In our tests on 54 crystals with direct gaps over 1.2 eV, it missed the refractive index measured below the gap by 3% on average, while Abbe numbers were about a quarter too high, and absorption near the edge was often only half the measured."}, "notes": ["The onsets share the error of HSE06's gap. In our tests on 150 semiconductors to which it gave 1 to 4 eV, HSE06 missed the measured gap by 0.3 eV on average, and was up to about 1 eV too narrow in ionic ones.", "Coordinates of k are in the reciprocal axes of the conventional cell.", "The remaining notes are on the crystal's structure and ground state.", "The gap in r²SCAN+rVV10 is typically 20 to 30% too narrow, by our tests."], "values": {"refractive_index_at_long_wavelengths": 2.04, "electronic_permittivity": 4.18, "refractive_index_at_589_nm": 2.13, "refractive_index_at_589_nm_by_polarisation": {"along b": 2.01, "at 62° from c": 2.15, "at 26° from a": 2.23}, "birefringence_at_long_wavelengths": 0.187, "birefringence_at_589_nm": 0.225, "abbe_number": 15, "onset_of_direct_absorption_at_1_per_μm_eV": 3.15, "onset_above_band_gap_eV": 0.38, "onset_of_direct_absorption_at_10_per_μm_eV": 3.83, "direct_absorption_at_589_nm_per_μm": 0, "efficiency_of_an_ideal_solar_cell_0.5_μm_thick_by_direct_absorption_percent": 2.6}, "structure": {"cell": {"a": 13.55, "b": 6.782, "c": 9.64, "beta": 125.93}, "sites": [["K", "4i", 0.0849, 0, 0.3633], ["K", "4i", 0.3079, 0, 0.1815], ["Ge", "4i", 0.3802, 0, 0.815], ["Se", "4i", 0.1943, 0, 0.7715], ["Se", "4i", 0.3872, 0, 0.5828], ["S", "4g", 0, 0.2514, 0]], "relaxed_in": "r²SCAN+rVV10", "starting_structure": "a calculated one from the Open Quantum Materials Database"}, "ground_state": {"method": "r²SCAN+rVV10", "program": "dft", "energy_above_hull_meV_per_atom": 1, "magnetic_order": "none"}, "notes_on_the_results": {"notes": ["Every transition is moved up by 0.69 eV, which makes the least direct gap 2.83 eV, as in HSE06. The band gap in HSE06 is 2.77 eV, and without phonons nothing is absorbed between the two.", "The transition across r²SCAN+rVV10's least direct gap, at the zone-boundary point k = (1, 0, −0.5), is weak: its Kane energy 2|p|²/m is 0.02 eV, as a mean over polarisations. The first transition at that point whose mean Kane energy is 1 eV or more lies 1.67 eV higher.", "Direct absorption that is under 1 per μm, but can still matter in a thick piece, begins at the least direct gap of 2.83 eV.", "Some polarisation reaches 1 per μm at 3.11 eV, and at 3.35 eV all of them do, a spread of 0.24 eV. The first polarisation lies along b and the last at 57° from a, 90° apart. In between, the strongest absorption falls back to 1.6 per μm, at 3.27 eV.", "Up to 10 eV, the mean ε₂, smoothed by 0.1 eV, has peaks of 4.1 at 4.8 eV, 6.1 at 6.4 eV and 8.3 at 7.2 eV.", "Sunlight (AM1.5G) offers 3.3 mA/cm² above the band gap of 2.77 eV, of which a film 500 nm thick on a mirror, with no reflection at its front, absorbs 1.2 by direct transitions. With only the radiative loss of a perfect absorber with that gap, a film's efficiency would be 2.6%."]}, "run_times": {"this_property": ["HSE06 single point with band energies (12 atoms, 30 k-points, bands at 5 k-points): 20 s on 16 vCPUs (Intel Xeon).", "r²SCAN+rVV10 single point with independent-particle optics (12 atoms, 48 k-points, 134 bands, k·p interpolation between the k-points): 88 s on 4 vCPUs (Intel Xeon).", "r²SCAN+rVV10 single point with independent-particle optics (12 atoms, 48 k-points, 1 k-point for the optics, 23 empty bands): 62 s on 4 vCPUs (Intel Xeon).", "Together these used 15 vCPU-minutes."]}}